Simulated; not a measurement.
{"formula": "Na3YbF7", "space_group": "Cm", "property": "electric field gradients and quadrupole couplings", "method": {"name": "r²SCAN", "program": "dft", "known_error": "In our tests on 74 crystals, none a known magnet or with a U, 83 quadrupole couplings lay typically 10% from the measured ones, but small ones can be far off, and in four salts with nearly degenerate d orbitals Fe's Mössbauer splittings were mostly 1.6 to 3 times too large."}, "notes": ["The gradients are for atoms at rest. Vzz is the tensor's principal value of largest size. A coupling is the size of eQVzz/h, for the isotope's tabulated quadrupole moment Q (Stone, IAEA, INDC(NDS)-0833, 2021). A site's number counts its element's sites in the structure's order.", "Spin–orbit coupling is left out, which can move the gradients at and beside Yb. In our tests it moved some heavy elements' by next to nothing, and Bi's in Bi₂Se₃ by over half.", "The gradients are those of the magnetic state, whose order, uneven filling of the orbitals or slight distortion can give a site a gradient or an asymmetry that the structure's symmetry forbids. Where it makes a site's atoms differ, the largest is given. An NQR line leaves out the hyperfine field of that order, which would split it.", "The remaining notes are on the crystal's structure and ground state.", "r²SCAN binds trivalent Yb too weakly, by about 0.6 eV for each Yb atom beyond its usual error, and divalent YbCl₂ by 0.4, in our tests against measurement. It also puts Yb's filled 4f levels too high, which narrows the gap of a compound of divalent Yb or closes it.", "r²SCAN can give a metal moments that are too large, or that the real one lacks, and can choose the wrong order."], "caution": "Some of these results are doubtful; see the notes after them.", "values": {"sites": {"Na1": {"Vzz_1e21_V_per_m2": 0.99, "asymmetry": 0.47, "Vzz_axis": "at 76° to its shortest bond (to F)", "isotope": "23Na", "quadrupole_coupling_size_MHz": 2.49, "highest_NQR_line_MHz": 1.29}, "Na2": {"Vzz_1e21_V_per_m2": 1.04, "asymmetry": 0.37, "Vzz_axis": "towards a neighbouring F", "isotope": "23Na", "quadrupole_coupling_size_MHz": 2.61, "highest_NQR_line_MHz": 1.33}, "Yb": {"Vzz_1e21_V_per_m2": null}, "F1": {"Vzz_1e21_V_per_m2": 4.02, "asymmetry": 0.31}, "F2": {"Vzz_1e21_V_per_m2": 7.04, "asymmetry": 0.08}, "F3": {"Vzz_1e21_V_per_m2": 6.71, "asymmetry": 0.51}, "F4": {"Vzz_1e21_V_per_m2": 5.47, "asymmetry": 0.12}, "F5": {"Vzz_1e21_V_per_m2": 6.52, "asymmetry": 0.47}}}, "structure": {"cell": {"a": 7.757, "b": 7.674, "c": 6.291, "beta": 125.52}, "sites": [["Na", "2a", 0, 0, 0], ["Na", "4b", 0.0129, 0.2689, 0.5543], ["Yb", "2a", 0.463, 0, 0.0161], ["F", "2a", 0.1212, 0, 0.743], ["F", "2a", 0.3587, 0, 0.2611], ["F", "2a", 0.6556, 0, 0.8815], ["F", "4b", 0.1506, 0.3014, 0.2846], ["F", "4b", 0.3749, 0.238, 0.796]], "relaxed_in": "r²SCAN", "starting_structure": "a guess, made by putting other elements into another crystal's structure, and relaxing or resizing it with learned potentials"}, "ground_state": {"method": "r²SCAN", "program": "dft", "energy_above_hull_meV_per_atom": 27, "magnetic_order": "ferromagnetic", "kind_of_order_is_decided_in_this_method": false}, "notes_on_the_results": {"notes": ["In 10²¹ V/m², Vzz comes out as +11.7 (asymmetry 0.93) at Yb. That isn't given as a value, since the f shell may be partly filled, and this calculation can't be relied on for which of its orbitals are filled.", "At F1, F2, F3, F4 and F5, a coarser mesh of k-points may change the gradient by up to a quarter, or by 0.04 × 10²¹ V/m² where it is small.", "Where the asymmetry is near 1, Vzz's sign and axis say little.", "The remaining notes are on the crystal's structure and ground state.", "The magnetic order is undecided, since the lowest states are too close to rank with confidence.", "With an open 4f shell on Yb, the crystal may really have a gap: in our tests r²SCAN left none in NaYbS₂, to which HSE06 gave 2.2 eV."]}, "run_times": {"this_property": ["r²SCAN single point with electric field gradients, 2 runs (11 atoms, spin-polarised): 96 s (600 k-points) and 4.8 min (1,300 k-points) on 16 vCPUs (Intel Xeon)."]}}